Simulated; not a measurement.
{"formula": "Sr5Sn2P6", "space_group": "Pbam", "property": "surface energy and band edges", "of": {"face": "(1 1 0)", "termination": "Sr, with P at 1.05 Å, Sr at 1.81 Å and SnP2 at 2.92 Å beneath it as cut"}, "method": {"name": "r²SCAN+rVV10 on a slab, with HSE06 for the band edges that are marked so", "program": "dft", "known_error": "In our tests on ten faces, ionisation energies were on average 0.4 eV off in HSE06 and 0.8 in r²SCAN, and up to 1.1 and 1.7 too low (MgO), and seven faces' affinities 0.3 and 0.4 eV off on average, and up to 0.9 and 1.2; the surface energy is untested."}, "notes": ["The band edges given are the crystal's own.", "The surface stress is rough: in our test on one face of a metal, it went from 0.8 to 1.9 N/m with the mesh and the thickness.", "The cut isn't flat, but goes round some atoms.", "The cut breaks 21.0 Sr–P (3.14 to 3.29 Å) bonds per nm², for the two new faces together.", "The slab is bare and stoichiometric. A learned potential (PET-OMat) chose its cut and starting positions, from which r²SCAN+rVV10 relaxed it, with its middle held. A reconstruction may have been missed.", "The values leave out spin–orbit coupling."], "caution": "Some of these results are doubtful; see the notes after them.", "values": {"surface_energy_J_per_m2": 0.91, "ionisation_energy_eV": 2.22, "electron_affinity_eV": 1.58, "ionisation_energy_hse06_eV": 2.14, "electron_affinity_hse06_eV": 1.12, "work_function_eV": 2.09, "gap_at_face_eV": 0.0, "tensile_surface_stress_averaged_over_directions_N_per_m": -0.7, "outer_atoms_move_out_from_slab_middle_A": {"Sr": -0.29}}, "structure": {"cell": {"a": 12.171, "b": 13.851, "c": 4.128}, "sites": [["Sr", "2a", 0, 0, 0], ["Sr", "4g", 0.119, 0.2399, 0], ["Sr", "4g", 0.1266, 0.5698, 0], ["Sn", "4h", 0.2158, 0.8963, 0.5], ["P", "4g", 0.1349, 0.8069, 0], ["P", "4h", 0.0789, 0.3953, 0.5], ["P", "4h", 0.1711, 0.0748, 0.5]], "relaxed_in": "r²SCAN+rVV10", "starting_structure": "a calculated one from the Materials Project", "slab": {"atoms": 78, "thickness_A": 27.4, "surface_cell": {"a": 4.13, "b": 18.44, "gamma": 90.0}}}, "ground_state": {"method": "r²SCAN+rVV10", "program": "dft", "energy_above_hull_meV_per_atom": 0, "magnetic_order": "none"}, "notes_on_the_results": {"notes": ["The face has states of its own at the Fermi level. Moments or a larger reconstruction could open a gap and lower the energy.", "HSE06 was run on a mesh that is coarse for a slab with no gap, so its band edges are less sure.", "The remaining notes are on the crystal's structure and ground state.", "At its size, the gap in r²SCAN+rVV10 is typically 20 to 40% too narrow, by our tests, and can be under half the real one."]}, "run_times": {"this_property": ["The learned potential PET-OMat, first guess at the structure, which DFT may not use (26 atoms): 8 s on 4 vCPUs (AMD EPYC).", "The learned potential PET-OMat, screening and relaxations of candidate slabs, 3 runs (at most 128 atoms): from 92 s (1 face) to 7.8 min (14 faces) on 16 vCPUs (AMD EPYC), summing to 12 min.", "r²SCAN+rVV10 relaxation in a fixed cell, 7 runs (cell with vacuum): from 27 s (26 atoms, 12 k-points, 5 steps) to 2.5 min (78 atoms, 18 k-points, 5 steps) on 16 vCPUs (AMD EPYC), summing to 9.1 min.", "r²SCAN+rVV10 single point, 11 runs: from 10 s (26 atoms, 63 k-points) to 1.7 min (78 atoms, 42 k-points, cell with vacuum) on 16 vCPUs (AMD EPYC), summing to 8.4 min.", "r²SCAN+rVV10 single point (26 atoms, 8 k-points, cell with vacuum): 33 s on 4 vCPUs (AMD EPYC).", "r²SCAN+rVV10 single point with band energies, 4 runs: from 14 s (26 atoms, 32 k-points, bands at 1 k-point) to 3.6 min (78 atoms, 42 k-points, bands at 15 k-points, cell with vacuum) on 16 vCPUs (AMD EPYC), summing to 8.4 min.", "r²SCAN+rVV10 single point with band energies (26 atoms, 24 k-points, bands at 1 k-point): 20 s on 4 vCPUs (AMD EPYC).", "HSE06 single point with band energies (26 atoms, 12 k-points, bands at 3 k-points): 29 s on 32 vCPUs (AMD EPYC).", "HSE06 single point, 3 runs (cell with vacuum): from 58 s (26 atoms, 8 k-points) to 3.8 min (52 atoms, 10 k-points) on 16 vCPUs (AMD EPYC), summing to 6.9 min.", "Together these used 12 vCPU-hours.", "These runs were for 3 cuts of its faces together."]}}